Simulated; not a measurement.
{"series": "Bi on Ga's site in GaN, at each charge, as a scatterer of heat", "what_changes": "the charge", "about": "These values are gathered from the members' own records, and the series may have further members that aren't given here. A pair of members is compared in the methods that have both. The methods disagree on it if two put it in opposite orders, each by more than any stated margin, and it's otherwise too close to tell if one is within that margin. Signs are counted likewise. A percentage is null where the mean size is within the margin. Agreement between methods doesn't show that they're right.", "quantities": [{"quantity": "the thermal resistivity that 1e20 defects per cm³ add at 300 K, in m K/kW", "methods_and_checks": ["Each value is from VASP's force constants in that method, our T-matrix for one defect, and phono3py's Boltzmann equation, with our own sum over the three lowest branches. HSE06 and PBEsol take part of their force constants from r²SCAN, so the three aren't independent. Scattering by free carriers is left out, and for dopants that give them the measured added resistivity is typically four times r²SCAN's. For other impurities r²SCAN's is typically off by a factor of 1.6, either way. Both missed our pass mark of 1.5. Defects nearly always lower the conductivity, so the tally of signs says little here."], "members": [{"member": "a charge of +2", "r²SCAN": 7.21, "HSE06": 6.84, "PBEsol": 7.27}, {"member": "a charge of 0", "r²SCAN": 8.57, "HSE06": 8.77, "PBEsol": 8.63}], "agreement": {"all methods": {"on_each_member's_sign": {"agree": 2, "disagree": 0}, "on_each_pair's_order": {"agree": 1, "disagree": 0}}, "HSE06 against r²SCAN": {"on_each_member's_sign": {"agree": 2, "disagree": 0}, "on_each_pair's_order": {"agree": 1, "disagree": 0}, "mean_difference": -0.085, "mean_absolute_difference_as_percent_of_the_mean_size": 3.6, "mean_absolute_difference_in_changes_between_members_as_percent_of_their_mean_size": 41.9}, "PBEsol against r²SCAN": {"on_each_member's_sign": {"agree": 2, "disagree": 0}, "on_each_pair's_order": {"agree": 1, "disagree": 0}, "mean_difference": 0.06, "mean_absolute_difference_as_percent_of_the_mean_size": 0.8, "mean_absolute_difference_in_changes_between_members_as_percent_of_their_mean_size": 0.0}}}, {"quantity": "the fall in the conductivity, as a mean over directions, at 300 K with 1e20 defects per cm³, in per cent", "methods_and_checks": ["Each value is from VASP's force constants in that method, our T-matrix for one defect, and phono3py's Boltzmann equation, with our own sum over the three lowest branches. HSE06 and PBEsol take part of their force constants from r²SCAN, so the three aren't independent. Scattering by free carriers is left out, and for dopants that give them the measured added resistivity is typically four times r²SCAN's. For other impurities r²SCAN's is typically off by a factor of 1.6, either way. Both missed our pass mark of 1.5. Defects nearly always lower the conductivity, so the tally of signs says little here."], "members": [{"member": "a charge of +2", "r²SCAN": 63.0, "HSE06": 61.6, "PBEsol": 61.6}, {"member": "a charge of 0", "r²SCAN": 67.0, "HSE06": 67.3, "PBEsol": 65.6}], "agreement": {"margin": 1.0, "all methods": {"on_each_member's_sign": {"agree": 2, "disagree": 0}, "on_each_pair's_order": {"agree": 1, "disagree": 0}}, "HSE06 against r²SCAN": {"on_each_member's_sign": {"agree": 2, "disagree": 0}, "on_each_pair's_order": {"agree": 1, "disagree": 0}, "mean_difference": -0.55, "mean_absolute_difference_as_percent_of_the_mean_size": 1.3, "mean_absolute_difference_in_changes_between_members_as_percent_of_their_mean_size": 42.5}, "PBEsol against r²SCAN": {"on_each_member's_sign": {"agree": 2, "disagree": 0}, "on_each_pair's_order": {"agree": 1, "disagree": 0}, "mean_difference": -1.4, "mean_absolute_difference_as_percent_of_the_mean_size": 2.2, "mean_absolute_difference_in_changes_between_members_as_percent_of_their_mean_size": 0.0}}}, {"quantity": "the guest's mean stiffness against being moved alone, as a change in per cent from that of the atom that it replaces", "methods_and_checks": ["Each value is from VASP's force constants in that method, our T-matrix for one defect, and phono3py's Boltzmann equation, with our own sum over the three lowest branches. HSE06 and PBEsol take part of their force constants from r²SCAN, so the three aren't independent. Scattering by free carriers is left out, and for dopants that give them the measured added resistivity is typically four times r²SCAN's. For other impurities r²SCAN's is typically off by a factor of 1.6, either way. Both missed our pass mark of 1.5."], "members": [{"member": "a charge of +2", "r²SCAN": 45.0, "HSE06": 53.0, "PBEsol": 45.0}, {"member": "a charge of 0", "r²SCAN": -2.0, "HSE06": -1.0, "PBEsol": -1.0}], "agreement": {"margin": 2.0, "all methods": {"on_each_member's_sign": {"agree": 1, "disagree": 0, "too_close_to_tell": 1}, "on_each_pair's_order": {"agree": 1, "disagree": 0}}, "HSE06 against r²SCAN": {"on_each_member's_sign": {"agree": 1, "disagree": 0, "too_close_to_tell": 1}, "on_each_pair's_order": {"agree": 1, "disagree": 0}, "mean_difference": 4.5, "mean_absolute_difference_as_percent_of_the_mean_size": 19.1, "mean_absolute_difference_in_changes_between_members_as_percent_of_their_mean_size": 14.9}, "PBEsol against r²SCAN": {"on_each_member's_sign": {"agree": 1, "disagree": 0, "too_close_to_tell": 1}, "on_each_pair's_order": {"agree": 1, "disagree": 0}, "mean_difference": 0.5, "mean_absolute_difference_as_percent_of_the_mean_size": 2.1, "mean_absolute_difference_in_changes_between_members_as_percent_of_their_mean_size": 2.1}}}]}